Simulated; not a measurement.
{"formula": "La3Pt2Zn2Si4", "space_group": "Immm", "property": "relaxed structure and formation energy", "method": {"name": "r²SCAN", "program": "dft", "known_error": "On alloys and other crystals with few anions or none in our tests, it missed measured formation enthalpies by 0.05 eV per atom and volumes by 1.5% on average. Its competing phases and elements may have used any of our builds. Put on one zero, their energies agreed within 0.13 meV per atom in nine of ten, but about one magnetic run in fifty ended in another state."}, "notes": ["A learned potential took the relaxation's first steps, and DFT finished it. No distortion of lower symmetry was looked for, except any that an order of spins or orbitals brings, so the crystal may be unstable against one.", "The values with spin–orbit coupling rest on a further run, with no atom moved. All the others leave it out.", "The hull is built from a list of measured and predicted phases of these elements, in the same method. Most of those were relaxed by a learned potential and then loosely by DFT, which in a few left the potential's cell as it was.", "In our tests the cohesive energies of 22 transition metals missed by 0.4 eV per atom on average, and a compound carries its elements' errors in proportion.", "The states at the Fermi level are averaged over about 0.1 eV.", "A label such as La1 counts that element's sites, in the structure's order.", "The formation energy is relative to double hcp La, fcc Pt, hcp Zn and diamond Si.", "Our list of phases has no other structure of this formula, so none was compared."], "values": {"formation_energy_eV_per_atom": -0.962, "energy_above_hull_meV_per_atom": 10, "cohesive_energy_eV_per_atom": 5.03, "band_gap_eV": 0.0, "states_at_fermi_level_per_eV_per_atom": 0.38, "unenhanced_sommerfeld_coefficient_mJ_per_K2_per_mol_of_atoms": 0.9, "density_g_per_cm3": 7.7, "volume_Å3_per_atom": 20.59, "magnetic_order": "none", "formation_energy_with_spin_orbit_eV_per_atom": -0.959, "band_gap_with_spin_orbit_eV": 0.0, "states_at_fermi_level_with_spin_orbit_per_eV_per_atom": 0.37, "dimensions_of_bonding": 3, "is_polar": false, "nearest_neighbours_Å": {"Pt–Si": 2.41, "Zn–Si": 2.57, "La–Pt": 3.19, "La–Si": 3.22}, "neighbours": {"La1": "4 Pt at 3.19 Å and 8 Si at 3.25 Å", "La2": "6 Si (4 at 3.22 and 2 at 3.24 Å), 4 Pt at 3.27 Å and 4 Zn (2 at 3.34 and 2 at 3.36 Å)", "Pt": "3 Si (1 at 2.41 and 2 at 2.42 Å) and 6 La (2 at 3.19 and 4 at 3.27 Å)", "Zn": "4 Si (2 at 2.57 and 2 at 2.58 Å), 4 Zn at 3.01 Å and 4 La (2 at 3.34 and 2 at 3.36 Å)", "Si1": "2 Pt at 2.42 Å, 1 Si at 2.43 Å and 6 La (2 at 3.24 and 4 at 3.25 Å)", "Si2": "1 Pt at 2.41 Å, 4 Zn (2 at 2.57 and 2 at 2.58 Å) and 4 La at 3.22 Å"}, "lowest_mixture_of_other_formulas": [{"formula": "La2PtSi3", "space_group": "P6/mmm", "share_of_atoms": 0.506, "formation_energy_eV_per_atom": -1.102, "structure_is_from": "our own calculations"}, {"formula": "La2Zn17", "space_group": "R-3m", "share_of_atoms": 0.188, "formation_energy_eV_per_atom": -0.298, "structure_is_from": "the Materials Project"}, {"formula": "LaPtSi", "space_group": "I4_1md", "share_of_atoms": 0.174, "formation_energy_eV_per_atom": -1.249, "structure_is_from": "the Materials Project"}, {"formula": "La2Pt3ZnSi4", "space_group": "P-4m2", "share_of_atoms": 0.132, "formation_energy_eV_per_atom": -1.071, "structure_is_from": "Alexandria"}], "energy_above_that_mixture_meV_per_atom": 10}, "structure": {"cell": {"a": 4.26, "b": 4.254, "c": 24.988}, "sites": [["La", "2a", 0, 0, 0], ["La", "4j", 0.5, 0, 0.3534], ["Pt", "4j", 0.5, 0, 0.0952], ["Zn", "4i", 0, 0, 0.2497], ["Si", "4i", 0, 0, 0.4513], ["Si", "4j", 0.5, 0, 0.1918]], "relaxed_in": "r²SCAN", "before_relaxation": {"source": "a calculated one from the Open Quantum Materials Database", "space_group": "Immm", "cell": {"a": 4.232, "b": 4.271, "c": 25.106}, "sites": [["La", "2a", 0, 0, 0], ["La", "4j", 0.5, 0, 0.3532], ["Pt", "4j", 0.5, 0, 0.095], ["Zn", "4i", 0, 0, 0.2498], ["Si", "4i", 0, 0, 0.4517], ["Si", "4j", 0.5, 0, 0.1915]]}}, "notes_on_the_results": {"notes": ["The relaxed crystal is itself among the listed phases, one from OQMD.", "No lower state came from starting with parallel or opposed spins."]}, "run_times": {"relaxation_and_ground_state": ["The learned potential PET-MAD, first guess at the structure, which DFT may not use (11 atoms): 12 s on 4 vCPUs (Intel Xeon).", "r²SCAN single point, 9 runs (11 atoms): from 11 s (144 k-points, light settings) to 33 s (400 k-points) on 4 vCPUs (AMD EPYC), summing to 3.0 min.", "r²SCAN single point, 5 runs (22 atoms, spin-polarised, light settings): from 13 s to 21 s (both of those: 64 k-points) on 16 vCPUs (AMD EPYC), summing to 90 s.", "r²SCAN relaxation (11 atoms, 200 k-points, 4 steps): 13 s on 16 vCPUs (AMD EPYC).", "r²SCAN single point with band energies (11 atoms, 200 k-points, bands at 174 k-points): 16 s on 16 vCPUs (AMD EPYC).", "r²SCAN single point with density of states (11 atoms, 147 k-points, 1,176-point k-mesh for the density of states): 8 s on 16 vCPUs (AMD EPYC).", "r²SCAN+SOC single point with density of states (11 atoms, 147 k-points, 1,176-point k-mesh for the density of states): 60 s on 16 vCPUs (AMD EPYC).", "Together these used 63 vCPU-minutes."]}}